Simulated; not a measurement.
{"formula": "GaO", "space_group": "P4_12_12", "property": "Pockels effect", "method": {"name": "r²SCAN perturbation theory for χ⁽²⁾, the Raman tensors, the Born charges and the vibrations at Γ, in a clamped cell at 0 K and at low optical frequency", "program": "The DFT code, with our own scripts for combining those by Veithen, Gonze and Ghosez's formula", "known_error": "In our tests on ten bulk crystals with gaps over 1.5 eV in r²SCAN, a main entry was typically 16% from the measured one and 0.6 to 1.3 times it, but three or four times off against films of AlN and GaN, and other entries were rougher."}, "notes": ["r is in Voigt's notation, with x, y and z along a, b and c. Symmetry gives the entries that aren't listed, and all change sign in the inverted crystal.", "Each largest value is over all polarisations of the light and directions of the field. The field's sense, which isn't given, is the one that makes r positive, and its parts' signs follow that.", "A field E changes the refractive index n by −n³rE/2.", "The remaining notes are on the crystal's structure and ground state.", "The crystal lies 61 meV per atom above another structure of this formula, one from our own calculations in space group Pbca.", "The gap in r²SCAN is typically 20 to 30% too narrow, by our tests."], "values": {"largest_r_pm_per_V": 0.33, "largest_n3r_pm_per_V": 2.45, "largest_n3r_over_the_permittivity_along_the_field_pm_per_V": 0.36, "of_the_largest_r": {"light_polarised": "at θ = 45° from z, at any φ", "field": "at θ = 90° from z and at the light's φ plus 90°", "electrons_part_pm_per_V": 0.0, "ions_part_pm_per_V": 0.33, "clamped_permittivity_along_the_field": 6.74, "vibrations_that_give_most": [{"frequency_cm-1": 250, "part_pm_per_V": 0.24, "kinetic_energy": "65% on Ga and 35% on O"}, {"frequency_cm-1": 104, "part_pm_per_V": 0.19, "kinetic_energy": "54% on O and 46% on Ga"}, {"frequency_cm-1": 168, "part_pm_per_V": -0.14, "kinetic_energy": "86% on Ga and 14% on O"}]}, "r_pm_per_V": {"r41": -0.33}, "electrons_parts_pm_per_V": {"r41": 0.0}, "ions_parts_pm_per_V": {"r41": -0.33}, "refractive_indices_for_light_polarised": {"across c": 1.897, "along c": 2.018}}, "structure": {"cell": {"a": 5.351, "c": 8.961}, "sites": [["Ga", "8b", 0.0532, 0.1641, 0.1523], ["O", "8b", 0.0587, 0.7375, 0.4604]], "relaxed_in": "r²SCAN", "starting_structure": "a calculated one from the Alexandria database"}, "ground_state": {"method": "r²SCAN", "program": "dft", "energy_above_hull_meV_per_atom": 61, "magnetic_order": "none"}, "notes_on_the_results": {"notes": ["The electrons' response keeps r²SCAN's own gap, which is about 4.2 eV on its k-mesh, though a mesh can miss the band edges. The cell is clamped, as above its acoustic resonances, so the part that a piezoelectric strain adds is left out.", "The product n³r is largest for about the same light and field as r.", "The ratio of n³r to the clamped permittivity along the field is largest for about the same light and field as r."]}, "run_times": {"this_property": ["r²SCAN DFPT Raman tensors and χ⁽²⁾ with their ground state (16 atoms, 18 k-points, 144-point k-mesh for the density and further k-points of its own for the field's response): 1.9 min on 16 vCPUs (AMD EPYC).", "r²SCAN DFPT Γ-point phonons, permittivity and Born charges with their ground state (16 atoms, 36 k-points, further k-points of its own for the field's response): 52 s on 16 vCPUs (AMD EPYC).", "Together these used 44 vCPU-minutes."]}}